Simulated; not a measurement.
{"formula": "Tl3Fe2Cl8", "space_group": "P-1", "property": "relaxed structure and formation energy", "method": {"name": "r²SCAN+U+rVV10 (U = 2.5 eV on Fe)", "program": "our DFT code", "known_error": "On oxides and halides with a U in our tests, it missed measured formation enthalpies by 0.03 eV per atom and volumes by 2% on average. Its competing phases and elements may have used any of our builds. Put on one zero, their energies agreed within 0.13 meV per atom in nine of ten, but about one magnetic run in fifty ended in another state."}, "notes": ["A learned potential took the relaxation's first steps, and DFT finished it. No distortion of lower symmetry was looked for, except any that an order of spins or orbitals brings, so the crystal may be unstable against one.", "The values with spin–orbit coupling rest on a further run, with no atom moved and the spins started along c. All the others leave it out. In our tests on six compounds, our DFT code and VASP differed by 0.01 eV per atom on average in the coupling's effect on the formation energy.", "The hull is built from a list of measured and predicted phases of these elements, in the same method. Most of those were relaxed by a learned potential and then loosely by DFT, which in a few left the potential's cell as it was.", "The energies of the metals with a U, and of O₂, F₂ and Cl₂, each have a shift that is fitted to measured formation enthalpies.", "The states at the Fermi level are averaged over about 0.1 eV.", "A label such as Tl1 counts that element's sites, in the structure's order.", "The formation energy is relative to hcp Tl, Fe's fitted energy and Cl₂'s fitted energy.", "r²SCAN+U+rVV10 can choose the wrong magnetic order, or give one to a crystal that really has none.", "With a U, an order of the d orbitals can distort a crystal far more than it really does."], "caution": "Some of these results are doubtful; see the notes after them.", "values": {"formation_energy_eV_per_atom": -1.117, "energy_above_hull_meV_per_atom": 58, "band_gap_eV": 0.0, "states_at_fermi_level_per_eV_per_atom": 0.7, "unenhanced_sommerfeld_coefficient_mJ_per_K2_per_mol_of_atoms": 1.64, "density_g_per_cm3": 4.53, "volume_Å3_per_atom": 28.44, "magnetic_order": "ferromagnetic", "kind_of_order_is_decided_in_this_method": false, "net_moment_μB_per_formula_unit": 9.0, "formation_energy_with_spin_orbit_eV_per_atom": -1.072, "band_gap_with_spin_orbit_eV": 0.0, "states_at_fermi_level_with_spin_orbit_per_eV_per_atom": 0.69, "dimensions_of_bonding": 3, "is_polar": false, "nearest_neighbours_Å": {"Fe–Cl": 2.24, "Tl–Cl": 3.08}, "neighbours": {"Tl1": "6 Cl (4 at 3.32 and 2 at 3.33 Å)", "Tl2": "7 Cl at 3.08 to 3.29 Å [3 more Cl at 3.87 to 3.91 Å]", "Fe": "4 Cl (1 at 2.24 and 3 at 2.25 Å) [FeCl₄ tetrahedron]", "Cl1, Cl2 and Cl3": "1 Fe at 2.25 Å and 3 Tl at 3.26 to 3.33 Å", "Cl4": "1 Fe at 2.24 Å and 1 Tl at 3.08 Å (Fe–Cl–Tl 179°)"}, "lowest_mixture_of_other_formulas": [{"formula": "TlFeCl3", "space_group": "Pnma", "share_of_atoms": 0.577, "formation_energy_eV_per_atom": -1.23, "structure_is_by_analogy": true}, {"formula": "TlFeCl4", "space_group": "Pnna", "share_of_atoms": 0.231, "formation_energy_eV_per_atom": -1.114, "structure_is_by_analogy": true}, {"formula": "Tl2Cl3", "space_group": "Pnma", "share_of_atoms": 0.192, "formation_energy_eV_per_atom": -1.08, "structure_is_from": "the Materials Project"}], "energy_above_that_mixture_meV_per_atom": 58}, "structure": {"cell": {"a": 6.977, "b": 6.993, "c": 9.577, "alpha": 111.15, "beta": 90.01, "gamma": 119.58}, "sites": [["Tl", "1a", 0, 0, 0], ["Tl", "2i", 0.2017, 0.4041, 0.606], ["Fe", "2i", 0.4065, 0.8117, 0.2159], ["Cl", "2i", 0.2165, 0.5254, 0.3038], ["Cl", "2i", 0.2202, 0.9993, 0.6922], ["Cl", "2i", 0.3112, 0.0905, 0.3082], ["Cl", "2i", 0.3194, 0.6381, 0.9591]], "relaxed_in": "r²SCAN+U+rVV10 (U = 2.5 eV on Fe)", "before_relaxation": {"source": "a calculated one from the Alexandria database", "space_group": "R-3m", "cell": {"a": 7.222, "c": 26.494}, "sites": [["Tl", "3a", 0, 0, 0], ["Tl", "6c", 0, 0, 0.2047], ["Fe", "6c", 0, 0, 0.4061], ["Cl", "6c", 0, 0, 0.3218], ["Cl", "18h", 0.1643, 0.8357, 0.1015]]}}, "notes_on_the_results": {"notes": ["The crystal's relaxation began in space group R-3m with 13 atoms in the primitive cell, and didn't keep that symmetry.", "Through its 6 Cl, Tl1 shares faces with 2 Tl, and corners with 6 Tl (Tl–Cl–Tl 106 to 107°) and 6 Fe. Through its 7 Cl, Tl2 shares a face with 1 Tl, edges with 3 Tl, and corners with 3 Tl and 7 Fe. Through its 4 Cl, Fe shares corners with 10 Tl.", "Another structure of this formula, one from Alexandria in space group R-3m, lies 2 meV per atom above the crystal, which counts as a tie, and has nearly the same volume.", "The magnetic order is undecided, since the lowest states are too close to rank with confidence.", "Occupations of the d shells' natural orbitals, out of 1 for each spin, with U = 2.5 eV on Fe: Fe, majority 1.00 × 4, 0.99 and minority 0.60, 0.16 × 2, 0.12, 0.08.", "The electrons with a U may settle in several states, and this is the lowest that a search found in this cell. The orbitals with a U have less symmetry than the starting structure, and the atoms were free to follow.", "The crystal comes out as a metal with its U, which suits insulators: a U favours moments, and an order of charges or orbitals that would open a gap can be missed."]}, "run_times": {"relaxation_and_ground_state": ["The learned potential PET-OMat, first guess at the structure, which DFT may not use (13 atoms): 8 s on 4 vCPUs (Intel Xeon).", "Our DFT code, r²SCAN+U+rVV10 single point, 2 runs (13 atoms, 25 k-points, spin-polarised): 87 s to 5.0 min each on 4 vCPUs (Intel Xeon).", "Our DFT code, r²SCAN+U+rVV10 search for the lowest filling of the orbitals, 3 runs (13 atoms, spin-polarised, light settings): from 48 s to 14 min (both of those: 12 k-points) on 4 vCPUs (Intel Xeon), summing to 25 min.", "Our DFT code, r²SCAN+U+rVV10 single point, 6 runs (13 atoms, spin-polarised): from 17 s (18 k-points, light settings) to 62 s (25 k-points) on 4 vCPUs (Intel Xeon), summing to 3.2 min.", "Our DFT code, r²SCAN+U+rVV10 single point, 20 runs: from 6 s (13 atoms, 32 k-points, spin-polarised) to 60 s (26 atoms, 40 k-points, spin-polarised, light settings) on 16 vCPUs, summing to 10 min.", "Our DFT code, r²SCAN+U+rVV10 relaxation, 6 runs (spin-polarised): from 16 s (13 atoms, 108 k-points, 2 steps) to 3.1 min (26 atoms, 140 k-points, 2 steps) on 16 vCPUs, summing to 8.2 min.", "Our DFT code, r²SCAN+U+rVV10 single point with band energies, 3 runs (13 atoms, 280 k-points, spin-polarised): from 70 s (bands at 30 k-points) to 2.5 min (bands at 81 k-points) on 16 vCPUs, summing to 5.2 min.", "Our DFT code, r²SCAN+U+rVV10 single point with density of states (13 atoms, 60 k-points, 480-point k-mesh for the density of states, spin-polarised): 56 s on 16 vCPUs (AMD EPYC).", "Our DFT code, r²SCAN+U+rVV10+SOC single point with density of states (13 atoms, 60 k-points, 480-point k-mesh for the density of states): 2.7 min on 16 vCPUs (Intel Xeon).", "Together these used 9.5 vCPU-hours."]}}